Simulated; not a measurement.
{"formula": "Sr2Ca2P2O", "space_group": "I4/mmm", "property": "Seebeck coefficient against doping and temperature", "of": {"carriers": "holes"}, "method": {"name": "Boltzmann equation at a constant relaxation time, on HSE06's bands with spin–orbit coupling, as our own script fitted them to its levels and r²SCAN's", "program": "The DFT code and BoltzTraP2 26.3.1", "known_error": "In our only tests with gaps over 1 eV in r²SCAN, on three oxides and TiCoSb, whose gaps reach 2.2 eV, it fell short of all 14 measured coefficients, typically by a third."}, "notes": ["BoltzTraP2 interpolated the bands from 119 k-points that symmetry leaves distinct, and misses further points near the edges by about 1 meV.", "Each mass is that of one parabolic band with as many holes and the same conductivity or Seebeck coefficient.", "The values without an axis are for grains of all orientations side by side.", "While one sign of carrier conducts, the coefficient depends on how the relaxation time changes with energy, and not on its length. The second set of values has scattering in proportion to the density of states, which in doped crystals missed measurements by more, nearly always falling short, and sometimes had the wrong sign.", "The highest power factor is sought among the dopings of 10¹⁷ to 10²¹ per cm³ that give the coefficient the carriers' own sign, and leave the Fermi level within 0.5 eV of the gap.", "Doping only moves the Fermi level in the static crystal's bands, which is crude at 10²¹ per cm³. Phonon drag and polarons are left out, and whether the crystal can be so doped or so heated isn't calculated.", "The remaining notes are on the crystal's structure and ground state.", "The gap in r²SCAN is typically 20 to 30% too narrow, by our tests."], "structure": {"cell": {"a": 4.56, "c": 15.808}, "sites": [["Sr", "4e", 0, 0, 0.1716], ["Ca", "4c", 0, 0.5, 0], ["P", "4e", 0, 0, 0.369], ["O", "2a", 0, 0, 0]], "relaxed_in": "r²SCAN", "starting_structure": "a calculated one, made by putting other elements into a structure from the Materials Project or the Crystallography Open Database and relaxing it with the learned potential PET-OMat"}, "values": {"net_doping_per_cm3": [1e+18, 1e+19, 1e+20, 1e+21], "seebeck_coefficient_microvolt_per_K": {"300 K": [555, 360, 184, 53], "600 K": [659, 461, 268, 96], "900 K": [710, 512, 316, 133]}, "seebeck_coefficient_with_scattering_by_density_of_states_microvolt_per_K": {"300 K": [480, 284, 115, 33], "600 K": [592, 395, 208, 57], "900 K": [650, 452, 258, 82]}, "seebeck_coefficient_by_axis_microvolt_per_K": {"a": {"300 K": [551, 355, 179, 51], "600 K": [655, 457, 264, 95], "900 K": [708, 510, 314, 134]}, "c": {"300 K": [694, 493, 274, 67], "600 K": [715, 516, 314, 106], "900 K": [733, 534, 334, 128]}}, "conductivity_over_relaxation_time_1e18_per_ohm_m_s": {"300 K": [0.041, 0.41, 3.8, 30], "600 K": [0.034, 0.34, 3.3, 28], "900 K": [0.029, 0.29, 2.9, 24]}, "conductivity_over_relaxation_time_by_axis_1e18_per_ohm_m_s": {"a": {"300 K": [0.06, 0.59, 5.4, 41], "600 K": [0.047, 0.47, 4.6, 37], "900 K": [0.04, 0.4, 3.9, 33]}, "c": {"300 K": [0.004, 0.042, 0.56, 9.0], "600 K": [0.0069, 0.07, 0.73, 8.2], "900 K": [0.0071, 0.072, 0.72, 7.0]}}, "fermi_level_below_the_valence_band_top_eV": {"300 K": [-0.1, -0.04, 0.03, 0.18], "600 K": [-0.27, -0.15, -0.02, 0.16], "900 K": [-0.46, -0.28, -0.1, 0.13]}, "conductivity_mass_in_electron_masses": {"300 K": [0.68, 0.69, 0.75, 0.94], "600 K": [0.83, 0.83, 0.86, 1.0], "900 K": [0.97, 0.97, 0.99, 1.2]}, "seebeck_mass_in_electron_masses": {"300 K": [1.6, 1.6, 1.8, 1.8], "600 K": [1.8, 1.8, 1.8, 1.7], "900 K": [1.8, 1.8, 1.8, 1.7]}, "highest_power_factor_over_relaxation_time_1e10_W_per_m_K2_s": {"300 K": 14, "600 K": 32, "900 K": 46}, "doping_at_that_power_factor_per_cm3": {"300 K": 3e+20, "600 K": 4e+20, "900 K": 6e+20}, "seebeck_coefficient_at_that_power_factor_microvolt_per_K": {"300 K": 127, "600 K": 161, "900 K": 170}, "gap_of_these_bands_eV": 1.85}, "ground_state": {"method": "r²SCAN", "program": "dft", "energy_above_hull_meV_per_atom": 0, "magnetic_order": "none"}, "notes_on_the_results": {"notes": ["The bands are r²SCAN's, corrected by a fit to HSE06's own levels at 56 k-points. Near the edges the fit misses a point that is left out of it by about 2 meV, on average.", "The bands have a gap of 1.85 eV, against a gap of 1.48 eV in r²SCAN with spin–orbit coupling.", "Within 0.3 eV of their top, the valence bands have maxima at the zone-boundary point k = (0, 0, 1) (one valley), at Γ (one valley, 0.04 eV lower) and at Γ (one valley, 0.11 eV lower). Here k is in the reciprocal axes of the conventional cell. Valleys with a barrier of under 15 meV between them count as one."]}, "run_times": {"this_property": ["r²SCAN+SOC single point with band energies, 3 runs (7 atoms, 75 k-points): from 6 s (bands at 30 k-points) to 12 s (bands at 58 k-points) on 16 vCPUs (AMD EPYC), summing to 29 s.", "r²SCAN+SOC single point with band energies (7 atoms, 75 k-points, bands at 8 k-points): 11 s on 4 vCPUs (AMD EPYC).", "Gaussian-process model of a hybrid's correction to the bands, 3 runs: 1 s each on 4 vCPUs, summing to 3 s.", "HSE06+SOC single point with band energies, 2 runs (7 atoms, 32 k-points, light settings): 45 s (bands at 20 k-points) and 67 s (bands at 28 k-points) on 16 vCPUs (AMD EPYC).", "BoltzTraP2, band interpolation and Boltzmann transport (7 atoms, 7 bands, 119 irreducible k-points): 6 s on 4 vCPUs (AMD EPYC).", "BoltzTraP2, band interpolation and search for valleys (7 atoms, 7 bands, 119 irreducible k-points): 4 s on 4 vCPUs (AMD EPYC).", "Together these used 39 vCPU-minutes."]}}